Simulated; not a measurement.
{"formula": "Pd6Au5S", "space_group": "Immm", "property": "Mössbauer parameters", "of": {"nucleus": "197Au"}, "method": {"name": "r²SCAN", "program": "dft", "known_error": "Those of linear gold(I) were 11 to 38% too small, and those of square-planar gold(III) up to 1.9 mm/s off, most of all where the measured one is near zero."}, "notes": ["Spin–orbit coupling is left out, which can move the gradients at and beside Au. In our tests it moved some heavy elements' by next to nothing, and Bi's in Bi₂Se₃ by over half."], "values": {"sites": {"Au1": {"isomer_shift_mm_per_s": null, "quadrupole_splitting_mm_per_s": 0.38, "Vzz_1e21_V_per_m2": 3.29, "asymmetry": 0.79, "Vzz_axis": "along b"}, "Au2": {"isomer_shift_mm_per_s": null, "quadrupole_splitting_mm_per_s": 0.43, "Vzz_1e21_V_per_m2": 4.1, "asymmetry": 0.0, "Vzz_axis": "along b"}, "Au3": {"isomer_shift_mm_per_s": null, "quadrupole_splitting_mm_per_s": -1.03, "Vzz_1e21_V_per_m2": -9.64, "asymmetry": 0.13, "Vzz_axis": "along a"}}}, "structure": {"cell": {"a": 4.396, "b": 6.986, "c": 12.543}, "sites": [["Pd", "4g", 0, 0.2985, 0], ["Pd", "8l", 0, 0.2137, 0.3516], ["Au", "2b", 0, 0.5, 0.5], ["Au", "4i", 0, 0, 0.1515], ["Au", "4j", 0.5, 0, 0.2946], ["S", "2c", 0.5, 0.5, 0]], "relaxed_in": "r²SCAN", "starting_structure": "a guess, made by putting other elements into a known structure and scaling its cell"}, "ground_state": {"method": "r²SCAN", "program": "dft", "energy_above_hull_meV_per_atom": 56, "magnetic_order": "none"}, "notes_on_the_results": {"notes": ["The parameters are for atoms at rest. Velocities are for the γ ray of 77.3 keV. The splitting has the sign of eQVzz, for the ground level's tabulated quadrupole moment Q of +547 mb (Stone, IAEA, INDC(NDS)-0833, 2021). A site's number counts its element's sites in the structure's order.", "At Au1 the isomer shift comes out as +0.22 mm/s.", "At Au2 the isomer shift comes out as −0.26 mm/s.", "At Au3 the isomer shift comes out as +1.01 mm/s.", "By Löwdin's projections in the DFT code, Au1's d orbitals hold 9.75 electrons, and dxy + dx²−y² − (dxz + dyz)/2 − dz² is +0.02, with z along the axis of Vzz; Au2's d orbitals hold 9.78 electrons, and dxy + dx²−y² − (dxz + dyz)/2 − dz² is −0.02, with z along the axis of Vzz; Au3's d orbitals hold 9.75 electrons, and dxy + dx²−y² − (dxz + dyz)/2 − dz² is 0.00, with z along the axis of Vzz. These counts move charge from anions to cations, so they compare only between sites with like neighbours, and to about 0.03 electron. A positive imbalance makes Vzz more positive, but uneven p orbitals, which aren't counted, often outweigh it.", "The isomer shift is against a source in Pt, from the density at the nucleus by a straight line that is fitted to the measured shifts of 12 sites. It misses those by nearly a fifth of their range, so the shift isn't given as a value."]}, "run_times": {"this_property": ["r²SCAN single point with electric field gradients (12 atoms, 1,080 k-points): 3.6 min on 4 vCPUs (Intel Xeon).", "r²SCAN single point with electric field gradients on a coarser k-mesh as a check (12 atoms, 480 k-points): 54 s on 4 vCPUs (Intel Xeon).", "r²SCAN single point (12 atoms, 480 k-points): 20 s on 16 vCPUs (Intel Xeon).", "Together these used 23 vCPU-minutes."]}}